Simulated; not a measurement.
{"formula": "SrGaF5", "space_group": "C2/c", "property": "band gap under pressure", "method": {"name": "r²SCAN, from cells of slightly less and more volume with the shape and atoms relaxed, at 0 K", "program": "dft", "known_error": "In our tests of r²SCAN on nine mostly stiff crystals without moments, the gap's dE/d ln V was on average 1.0 eV from the measured one and its dE/dP 7 meV per GPa, though a soft crystal's error per GPa can be many times that."}, "notes": ["The remaining notes are on the crystal's structure and ground state.", "The gap of a halide in r²SCAN is typically 25 to 35% too narrow, by our tests."], "structure": {"cell": {"a": 9.259, "b": 6.655, "c": 7.779, "beta": 114.99}, "sites": [["Sr", "4e", 0, 0.4532, 0.25], ["Ga", "4a", 0, 0, 0], ["F", "4e", 0, 0.0619, 0.25], ["F", "8f", 0.0122, 0.2818, 0.9731], ["F", "8f", 0.2177, 0.0185, 0.6116]], "relaxed_in": "r²SCAN", "starting_structure": "a calculated one from the Open Quantum Materials Database"}, "values": {"gap_slope_with_pressure_meV_per_GPa": 73.3, "gap_slope_with_log_volume_eV": -5.04, "least_direct_gap_slope_with_log_volume_eV": -5.04, "hydrostatic_bulk_modulus_GPa": 68.8}, "ground_state": {"method": "r²SCAN", "program": "dft", "energy_above_hull_meV_per_atom": 34, "band_gap_eV": 6.88, "magnetic_order": "none"}, "notes_on_the_results": {"notes": ["With 2% less and more volume (steps of 0.02 in ln V), and the shape and atoms relaxed, the pressure changes by +1.37 and −1.38 GPa, which is a bulk modulus of 68.8 GPa. Each 1% of volume changes a by 0.23%, b by 0.37% and c by 0.34%, and the angles too.", "The r²SCAN gap changes by +96 meV when squeezed and by −105 meV when stretched, so dE/d ln V is −5.04 eV and dE/dP is 73.3 meV per GPa.", "The gap stays direct, so the least direct gap has nearly the same slope.", "The remaining notes are on the crystal's structure and ground state.", "The crystal lies 34 meV per atom above another structure of this formula, one built by analogy with a form of SrAlF₅, in space group P2_1/c."]}, "run_times": {"this_property": ["r²SCAN relaxation in a fixed cell, 9 runs (14 atoms, 196 k-points): from 12 s (1 step) to 31 s (5 steps) on 16 vCPUs (AMD EPYC), summing to 3.0 min.", "r²SCAN single point with band energies, 3 runs (14 atoms, 48 k-points): from 19 s (bands at 56 k-points) to 24 s (bands at 59 k-points) on 4 vCPUs (AMD EPYC), summing to 65 s.", "Together these used 53 vCPU-minutes."]}}